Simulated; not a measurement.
{"formula": "C10H14Cl2MnN2O2", "space_group": "P-1", "property": "altermagnetism and spin splitting", "method": {"name": "r²SCAN+rVV10", "program": "dft", "known_error": "Its classing of a given order agreed with a second analysis for all 137 antiferromagnets in our tests, so it is as sure as the calculated order and structure."}, "notes": ["The remaining notes are on the crystal's structure and ground state.", "Without a U, the gap in r²SCAN+rVV10 of a compound with moments on an open d shell can be several times too narrow.", "r²SCAN+rVV10 can choose the wrong magnetic order, or give one to a crystal that really has none."], "values": {"is_altermagnet": false, "largest_spin_moment_within_a_sphere_μB": 4.24}, "structure": {"cell": {"a": 6.147, "b": 6.544, "c": 8.542, "alpha": 108.33, "beta": 103.84, "gamma": 97.42}, "sites": [["N", "2i", 0.0299, 0.1507, 0.2786], ["H", "2i", 0.092, 0.3886, 0.7664], ["H", "2i", 0.2611, 0.4135, 0.05], ["H", "2i", 0.2922, 0.7876, 0.4493], ["H", "2i", 0.3201, 0.931, 0.7619], ["H", "2i", 0.3816, 0.2418, 0.3434], ["H", "2i", 0.4279, 0.2552, 0.0112], ["H", "2i", 0.4386, 0.4014, 0.6611], ["Mn", "1a", 0, 0, 0], ["C", "2i", 0.0754, 0.3213, 0.6298], ["C", "2i", 0.139, 0.7741, 0.4904], ["C", "2i", 0.1546, 0.8558, 0.6644], ["C", "2i", 0.2375, 0.2411, 0.3955], ["C", "2i", 0.2677, 0.3292, 0.5712], ["O", "2i", 0.2893, 0.2692, 0.0479], ["Cl", "2i", 0.2758, 0.7614, 0.0745]], "relaxed_in": "r²SCAN+rVV10", "starting_structure": "a measured one from the Crystallography Open Database"}, "ground_state": {"method": "r²SCAN+rVV10", "program": "dft", "energy_above_hull_meV_per_atom": 165, "magnetic_order": "antiferromagnetic"}, "notes_on_the_results": {"notes": ["In the calculated order, spins are opposed in all of the Mn–Mn pairs at 6.15 Å and in all at 6.54 Å. The real crystal's pattern can be another.", "It isn't an altermagnet, since a translation takes one spin's atoms to the other's, which makes the two spins' bands the same at every k-point. None of the orders that were searched is one."]}}